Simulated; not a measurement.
{"formula": "TlBrF", "space_group": "Pm", "property": "electric field gradients and quadrupole couplings", "method": {"name": "r²SCAN+rVV10", "program": "dft", "known_error": "In our tests on 74 crystals, 83 quadrupole couplings of various elements lay typically 10% from the measured ones, and within 25% four times in five, though small ones can be far off."}, "notes": ["The gradients are for atoms at rest. Vzz is the tensor's principal value of largest size. A coupling is the size of eQVzz/h, for the isotope's tabulated quadrupole moment Q (Stone, IAEA, INDC(NDS)-0833, 2021). A site's number counts its element's sites in the structure's order.", "Spin–orbit coupling is left out, which can move the gradients at and beside Tl. In our tests it moved some heavy elements' by next to nothing, and Bi's in Bi₂Se₃ by over half.", "We haven't compared a gradient at Tl1 and Tl2 with measurement, so the known error doesn't cover it.", "The remaining notes are on the crystal's structure and ground state.", "The gap of a halide in r²SCAN+rVV10 is typically 25 to 35% too narrow, by our tests."], "caution": "Some of these results are doubtful; see the notes after them.", "values": {"sites": {"Tl1": {"Vzz_1e21_V_per_m2": 3.93, "asymmetry": 0.82}, "Tl2": {"Vzz_1e21_V_per_m2": -19.0, "asymmetry": 0.9}, "Br1": {"Vzz_1e21_V_per_m2": -27.3, "asymmetry": 0.03, "Vzz_axis": "at 88° to its shortest bond (to Tl)", "isotope": "79Br", "quadrupole_coupling_size_MHz": 204, "highest_NQR_line_MHz": 102}, "Br2": {"Vzz_1e21_V_per_m2": 41.5, "asymmetry": 0.3, "Vzz_axis": "towards a neighbouring Tl", "isotope": "79Br", "quadrupole_coupling_size_MHz": 310, "highest_NQR_line_MHz": 157}, "F1": {"Vzz_1e21_V_per_m2": 9.78, "asymmetry": 0.66}, "F2": {"Vzz_1e21_V_per_m2": 11.7, "asymmetry": 0.2}}}, "structure": {"cell": {"a": 5.614, "b": 3.854, "c": 6.846, "beta": 95.37}, "sites": [["Tl", "1a", 0, 0, 0], ["Tl", "1b", 0.2975, 0.5, 0.5166], ["Br", "1a", 0.5728, 0, 0.3546], ["Br", "1b", 0.4823, 0.5, 0.88], ["F", "1a", 0.1067, 0, 0.595], ["F", "1b", 0.0533, 0.5, 0.259]], "relaxed_in": "r²SCAN+rVV10", "starting_structure": "a calculated one from the Alexandria database"}, "ground_state": {"method": "r²SCAN+rVV10", "program": "dft", "energy_above_hull_meV_per_atom": 24, "magnetic_order": "none"}, "notes_on_the_results": {"notes": ["By Löwdin's projections, Br1's p orbital along the axis of Vzz holds 1.91 electrons, and the two across it 1.66 each on average; Br2's p orbital along the axis of Vzz holds 1.52 electrons, and the two across it 1.86 each on average. These counts move charge from anions to cations, so they compare only between sites with like neighbours, and to about 0.03 electron. In our tests such counts followed large changes of a gradient, but not always those of about 10%.", "Where the asymmetry is near 1, Vzz's sign and axis say little."]}, "run_times": {"this_property": ["r²SCAN+rVV10 single point with electric field gradients (6 atoms, 252 k-points): 35 s on 4 vCPUs (Intel Xeon).", "r²SCAN+rVV10 single point (6 atoms, 252 k-points): 42 s on 4 vCPUs (Intel Xeon).", "Together these used 5.1 vCPU-minutes."]}}